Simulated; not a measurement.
{"formula": "Co8Au", "space_group": "I4/mmm", "property": "Bader charges", "method": {"name": "r²SCAN, with Bader's analysis of the density", "program": "our DFT code", "known_error": "In our tests on over 100 crystals, our DFT code's and VASP's mean charges of an element differed by 0.01 e in the median, and by about 0.3 e at most, in perchlorates, where our DFT code's match a calculation with all the electrons."}, "notes": ["Sites are numbered by element in the order of the structure's list, and are given only where an element's atoms differ by 0.05 e or more.", "A Bader charge is not an oxidation state: in a salt it's usually smaller, and in an alloy it also counts how the atoms share the space.", "Our own script averages the atoms' charges, and gives any maximum of the density on a bond between two like atoms of a non-metal or metalloid to those atoms.", "Electrons between the atoms, as in an electride, count as an atom's unless the density has a maximum there.", "The values leave out spin–orbit coupling.", "The remaining notes are on the crystal's structure and ground state.", "r²SCAN puts the magnetic metals Cr, Fe and Co too low in energy beside many of their compounds, so one that has been made can seem unstable, most of all where that element is among its competing phases.", "r²SCAN can give a metal moments that are too large, or that the real one lacks, and can choose the wrong order."], "structure": {"cell": {"a": 7.639, "c": 3.572}, "sites": [["Co", "8h", 0.3229, 0.3229, 0], ["Co", "8i", 0.3415, 0, 0], ["Au", "2a", 0, 0, 0]], "relaxed_in": "r²SCAN", "starting_structure": "a calculated one from the Alexandria database"}, "values": {"mean_charges_e": {"Co": 0.1, "Au": -0.79}, "charges_of_unlike_sites_e": {"Co1": 0.13, "Co2": 0.07}, "mean_basin_volumes_Å3": {"Co": 10.9, "Au": 17.4}}, "ground_state": {"method": "r²SCAN", "program": "our DFT code", "energy_above_hull_meV_per_atom": 91, "magnetic_order": "ferromagnetic"}, "run_times": {"this_property": ["Our DFT code, r²SCAN single point with Bader charges (9 atoms, 1,029 k-points, spin-polarised): 23 s on 16 vCPUs (AMD EPYC)."]}}